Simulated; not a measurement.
{"series": "elimination from an adsorbed fragment, as the reaction changes (crystal: Ge; face: (001)-2×1; cover of the other sites: none; bridging the two atoms of one dimer (Ge and Ge))", "what_changes": "the reaction", "about": "These values are gathered from the members' own records, and the series may have further members that aren't given here. A pair of members is compared in the methods that have both. The methods disagree on it if two put it in opposite orders, each by more than any stated margin, and it's otherwise too close to tell if one is within that margin. Signs are counted likewise. A percentage is null where the mean size is within the margin. Agreement between methods doesn't show that they're right.", "quantities": [{"quantity": "the barrier from the lowest earlier minimum on the surface to the saddle, in eV", "methods_and_checks": ["Plane-wave PAW DFT on slabs in the DFT code, with no zero-point terms. A learned potential proposed the structures, r²SCAN+rVV10 converged them, and any other method is a single point on those. This sort of step hasn't been checked against measurements. Where 17 of our saddles' energies from the gas were set against experiments, mostly for small molecules on silicon and metals, r²SCAN+rVV10 was off by 0.38 eV on average (70% of their mean size), and too low in 16. On the same structures the error was 0.30 eV (55%) in rev-vdW-DF2, 0.28 eV (51%) in RPBE. RPBE has no dispersion term, so can put a state that dispersion binds, as it does a large adsorbed molecule, far too high. The methods' agreement is therefore also counted without it."], "members": [{"member": "GeH₂* → Ge* + H₂(g)", "note": "Its own record lists a doubt.", "r²SCAN+rVV10": 1.1, "HSE06-D3(BJ)": 1.1, "rev-vdW-DF2": 0.9, "RPBE": 0.95}, {"member": "SiH₂* → Si* + H₂(g)", "note": "Only a part of the step has a saddle."}, {"member": "SnH₂* → Sn* + H₂(g)", "note": "Its own record lists a doubt. In its lowest product a fragment is also bonded to a further atom of the surface, and other members may have missed such a form.", "r²SCAN+rVV10": 0.82, "HSE06-D3(BJ)": 0.89, "rev-vdW-DF2": 0.74, "RPBE": 0.75}], "agreement": {"margin": 0.03, "all methods but RPBE": {"on_each_member's_sign": {"agree": 2, "disagree": 0}, "on_each_pair's_order": {"agree": 1, "disagree": 0}}, "all methods": {"on_each_member's_sign": {"agree": 2, "disagree": 0}, "on_each_pair's_order": {"agree": 1, "disagree": 0}}, "HSE06-D3(BJ) against r²SCAN+rVV10": {"on_each_member's_sign": {"agree": 2, "disagree": 0}, "on_each_pair's_order": {"agree": 1, "disagree": 0}, "mean_difference": 0.035, "mean_absolute_difference_as_percent_of_the_mean_size": 3.6, "mean_absolute_difference_in_changes_between_members_as_percent_of_their_mean_size": 25.0}, "rev-vdW-DF2 against r²SCAN+rVV10": {"on_each_member's_sign": {"agree": 2, "disagree": 0}, "on_each_pair's_order": {"agree": 1, "disagree": 0}, "mean_difference": -0.14, "mean_absolute_difference_as_percent_of_the_mean_size": 14.6, "mean_absolute_difference_in_changes_between_members_as_percent_of_their_mean_size": 42.9}, "RPBE against r²SCAN+rVV10": {"on_each_member's_sign": {"agree": 2, "disagree": 0}, "on_each_pair's_order": {"agree": 1, "disagree": 0}, "mean_difference": -0.11, "mean_absolute_difference_as_percent_of_the_mean_size": 11.5, "mean_absolute_difference_in_changes_between_members_as_percent_of_their_mean_size": 28.6}}}, {"quantity": "the largest rise on the whole way from the reactants to the products, any desorption included, in eV", "methods_and_checks": ["Plane-wave PAW DFT on slabs in the DFT code, with no zero-point terms. A learned potential proposed the structures, r²SCAN+rVV10 converged them, and any other method is a single point on those. This sort of step hasn't been checked against measurements. Where 17 of our saddles' energies from the gas were set against experiments, mostly for small molecules on silicon and metals, r²SCAN+rVV10 was off by 0.38 eV on average (70% of their mean size), and too low in 16. On the same structures the error was 0.30 eV (55%) in rev-vdW-DF2, 0.28 eV (51%) in RPBE. RPBE has no dispersion term, so can put a state that dispersion binds, as it does a large adsorbed molecule, far too high. The methods' agreement is therefore also counted without it."], "members": [{"member": "GeH₂* → Ge* + H₂(g)", "note": "Its own record lists a doubt.", "r²SCAN+rVV10": 1.1, "HSE06-D3(BJ)": 1.1, "rev-vdW-DF2": 0.9, "RPBE": 0.95}, {"member": "SiH₂* → Si* + H₂(g)", "note": "Its own record lists a doubt. One of its bonds parts where no saddle was located, so its value may be too low.", "r²SCAN+rVV10": 1.73, "HSE06-D3(BJ)": 1.69, "rev-vdW-DF2": 1.57, "RPBE": 1.61}, {"member": "SnH₂* → Sn* + H₂(g)", "note": "Its own record lists a doubt. In its lowest product a fragment is also bonded to a further atom of the surface, and other members may have missed such a form.", "r²SCAN+rVV10": 0.82, "HSE06-D3(BJ)": 0.89, "rev-vdW-DF2": 0.74, "RPBE": 0.75}], "agreement": {"margin": 0.03, "all methods but RPBE": {"on_each_member's_sign": {"agree": 3, "disagree": 0}, "on_each_pair's_order": {"agree": 3, "disagree": 0}}, "all methods": {"on_each_member's_sign": {"agree": 3, "disagree": 0}, "on_each_pair's_order": {"agree": 3, "disagree": 0}}, "HSE06-D3(BJ) against r²SCAN+rVV10": {"on_each_member's_sign": {"agree": 3, "disagree": 0}, "on_each_pair's_order": {"agree": 3, "disagree": 0}, "mean_difference": 0.01, "mean_absolute_difference_as_percent_of_the_mean_size": 3.0, "mean_absolute_difference_in_changes_between_members_as_percent_of_their_mean_size": 12.1}, "rev-vdW-DF2 against r²SCAN+rVV10": {"on_each_member's_sign": {"agree": 3, "disagree": 0}, "on_each_pair's_order": {"agree": 3, "disagree": 0}, "mean_difference": -0.147, "mean_absolute_difference_as_percent_of_the_mean_size": 12.1, "mean_absolute_difference_in_changes_between_members_as_percent_of_their_mean_size": 13.2}, "RPBE against r²SCAN+rVV10": {"on_each_member's_sign": {"agree": 3, "disagree": 0}, "on_each_pair's_order": {"agree": 3, "disagree": 0}, "mean_difference": -0.113, "mean_absolute_difference_as_percent_of_the_mean_size": 9.3, "mean_absolute_difference_in_changes_between_members_as_percent_of_their_mean_size": 8.8}}}, {"quantity": "the reaction energy, in eV", "methods_and_checks": ["Plane-wave PAW DFT on slabs in the DFT code, with no zero-point terms. A learned potential proposed the structures, r²SCAN+rVV10 converged them, and any other method is a single point on those. This sort of step hasn't been checked against measurements. Where 17 of our saddles' energies from the gas were set against experiments, mostly for small molecules on silicon and metals, r²SCAN+rVV10 was off by 0.38 eV on average (70% of their mean size), and too low in 16. On the same structures the error was 0.30 eV (55%) in rev-vdW-DF2, 0.28 eV (51%) in RPBE. RPBE has no dispersion term, so can put a state that dispersion binds, as it does a large adsorbed molecule, far too high. The methods' agreement is therefore also counted without it."], "members": [{"member": "GeH₂* → Ge* + H₂(g)", "note": "Its own record lists a doubt.", "r²SCAN+rVV10": 0.66, "HSE06-D3(BJ)": 0.62, "rev-vdW-DF2": 0.23, "RPBE": 0.18}, {"member": "SiH₂* → Si* + H₂(g)", "note": "Its own record lists a doubt.", "r²SCAN+rVV10": 1.41, "HSE06-D3(BJ)": 1.36, "rev-vdW-DF2": 1.02, "RPBE": 0.96}, {"member": "SnH₂* → Sn* + H₂(g)", "note": "Its own record lists a doubt. In its lowest product a fragment is also bonded to a further atom of the surface, and other members may have missed such a form.", "r²SCAN+rVV10": -0.13, "HSE06-D3(BJ)": -0.14, "rev-vdW-DF2": -0.46, "RPBE": -0.44}], "agreement": {"margin": 0.03, "all methods but RPBE": {"on_each_member's_sign": {"agree": 3, "disagree": 0}, "on_each_pair's_order": {"agree": 3, "disagree": 0}}, "all methods": {"on_each_member's_sign": {"agree": 3, "disagree": 0}, "on_each_pair's_order": {"agree": 3, "disagree": 0}}, "HSE06-D3(BJ) against r²SCAN+rVV10": {"on_each_member's_sign": {"agree": 3, "disagree": 0}, "on_each_pair's_order": {"agree": 3, "disagree": 0}, "mean_difference": -0.0333, "mean_absolute_difference_as_percent_of_the_mean_size": 4.5, "mean_absolute_difference_in_changes_between_members_as_percent_of_their_mean_size": 2.6}, "rev-vdW-DF2 against r²SCAN+rVV10": {"on_each_member's_sign": {"agree": 3, "disagree": 0}, "on_each_pair's_order": {"agree": 3, "disagree": 0}, "mean_difference": -0.383, "mean_absolute_difference_as_percent_of_the_mean_size": 52.3, "mean_absolute_difference_in_changes_between_members_as_percent_of_their_mean_size": 6.5}, "RPBE against r²SCAN+rVV10": {"on_each_member's_sign": {"agree": 3, "disagree": 0}, "on_each_pair's_order": {"agree": 3, "disagree": 0}, "mean_difference": -0.413, "mean_absolute_difference_as_percent_of_the_mean_size": 56.4, "mean_absolute_difference_in_changes_between_members_as_percent_of_their_mean_size": 11.0}}}]}